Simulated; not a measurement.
{"formula": "K2Ga2O(BO3)2", "space_group": "P321", "property": "band gap under pressure", "method": {"name": "r²SCAN, from cells of slightly less and more volume with the shape and atoms relaxed, at 0 K", "program": "dft", "known_error": "In our tests of r²SCAN on nine mostly stiff crystals without moments, the gap's dE/d ln V was on average 1.0 eV from the measured one and its dE/dP 7 meV per GPa, though a soft crystal's error per GPa can be many times that."}, "notes": ["The remaining notes are on the crystal's structure and ground state.", "The gap in r²SCAN is typically 20 to 30% too narrow, by our tests."], "caution": "Some of these results are doubtful; see the notes after them.", "structure": {"cell": {"a": 8.569, "c": 8.721}, "sites": [["K", "3e", 0.3518, 0, 0], ["K", "3f", 0.3208, 0, 0.5], ["Ga", "2c", 0, 0, 0.2054], ["Ga", "2d", "1/3", "2/3", 0.2723], ["Ga", "2d", "1/3", "2/3", 0.6849], ["B", "6g", -0.0002, 0.6647, 0.7571], ["O", "1a", 0, 0, 0], ["O", "2d", "1/3", "2/3", 0.4785], ["O", "6g", 0.0741, 0.8446, 0.7229], ["O", "6g", 0.1022, 0.5824, 0.7531], ["O", "6g", 0.1792, 0.7425, 0.2029]], "relaxed_in": "r²SCAN", "starting_structure": "a measured one from the Crystallography Open Database"}, "values": {"gap_slope_with_pressure_meV_per_GPa": 62.0, "gap_slope_with_log_volume_eV": -3.39, "least_direct_gap_slope_with_log_volume_eV": -3.42, "hydrostatic_bulk_modulus_GPa": 54.7}, "ground_state": {"method": "r²SCAN", "program": "dft", "energy_above_hull_meV_per_atom": 0, "band_gap_eV": 4.52, "magnetic_order": "none"}, "notes_on_the_results": {"notes": ["With 2% less and more volume (steps of 0.02 in ln V), and the shape and atoms relaxed, the pressure changes by +1.15 and −1.04 GPa, which is a bulk modulus of 54.7 GPa. Each 1% of volume changes a by 0.21% and c by 0.57%.", "The r²SCAN gap changes by +68 meV when squeezed and by −68 meV when stretched, so dE/d ln V is −3.39 eV and dE/dP is 62.0 meV per GPa.", "The least direct gap changes by +68 meV when squeezed and by −69 meV when stretched, so its dE/d ln V is −3.42 eV and its dE/dP is 62.5 meV per GPa.", "Its elastic constants didn't settle whether the structure is mechanically stable, and these results are for it with its symmetry kept."]}, "run_times": {"this_property": ["r²SCAN relaxation in a fixed cell, 5 runs (39 atoms, 5×5×5 k-mesh): from 36 s (3 steps) to 71 s (5 steps) on 16 vCPUs (AMD EPYC), summing to 4.0 min.", "r²SCAN single point with band energies, 3 runs (39 atoms, 18 k-points, bands at 14 k-points): 13 to 14 s each on 16 vCPUs (AMD EPYC), summing to 41 s.", "Together these used 75 vCPU-minutes."]}}